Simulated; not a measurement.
{"formula": "Zr2AgZn", "space_group": "P4mm", "property": "optical response and colour of a metal", "method": {"name": "r²SCAN", "program": "dft", "known_error": "In our tests on 21 metals, its reflectance near 633 nm missed the measured one by 4 percentage points in the median, but by 19 to 28 in copper, TiN and AuAl₂, and in an earlier test by 38 in VN."}, "notes": ["The spectrum is that of independent particles, without local fields or spin–orbit coupling. The free electrons' damping isn't calculated, but taken as 0.1 eV. The transitions between bands are smeared by 0.1 eV, and their lifetimes, which would smooth peaks and dips, are left out.", "A reflectance is a flat surface's at normal incidence, and the colour is that of its mirror reflection in daylight. They and ε are means over polarisations. The film is free-standing and has that mean ε, and the sunlight is AM1.5G. The sphere is far smaller than the wavelength, and a value for a range is a mean over photon energy.", "r²SCAN puts the filled d bands of Ag too high, so any transitions from them begin too low, in a true metal by some tenths of an eV.", "The lowest plasmon is taken as the first energy at which ε₁ rises through zero with an ε₂ under 2, or under 5 if that zero is sharp. The strongest peak of energy loss can lie far higher. Over 8 eV ε₁ often grazes zero, so the plasmon can be many eV wide, and another zero could have counted. Its energy hasn't been tested against measurement."], "values": {"unscreened_plasma_energy_of_free_electrons_eV": 3.84, "polarisation_of_plasmon_and_onset": "none, as they are those of the mean ε", "lowest_plasmon_eV": 13.87, "interband_onset_eV": null, "reflectance_percent": {"450 nm": 63, "550 nm": 59, "633 nm": 60, "650 nm": 59}, "permittivity_at_633_nm": {"ε1": -1.2, "ε2": 28}, "interband_ε2": {"0.5 eV": 66, "0.75 eV": 45, "1 eV": 41, "1.25 eV": 29, "1.5 eV": 25, "2 eV": 27, "3 eV": 14, "5 eV": 7.5}, "plasmonic_quality_−ε1/ε2_at_633_nm": 0.04, "colour_CIELAB": {"L*": 82, "a*": 1, "b*": -2, "C*": 2}, "sunlight_absorbed_by_an_opaque_piece_percent": 39, "daylight_through_a_10_nm_film_percent": 18, "width_of_hyperbolic_range_eV": 0.0, "absorption_of_a_small_sphere_in_water_um2_per_um3": {"400 to 700 nm": 13, "700 to 1350 nm": 4.8}, "mean_interband_ε2_from_800_to_2500_nm": 39}, "structure": {"cell": {"a": 3.165, "c": 7.768}, "sites": [["Zr", "1a", 0, 0, 0], ["Zr", "1b", 0.5, 0.5, 0.2842], ["Ag", "1a", 0, 0, 0.555], ["Zn", "1b", 0.5, 0.5, 0.7472]], "relaxed_in": "r²SCAN", "starting_structure": "a calculated one from the Open Quantum Materials Database"}, "ground_state": {"method": "r²SCAN", "program": "dft", "energy_above_hull_meV_per_atom": 90, "magnetic_order": "none"}, "notes_on_the_results": {"notes": ["The free electrons' plasma energy is 3.84 eV (3.8 across c and 3.9 along c). The mean ε₁ first rises through zero at 1.43 eV, but with an ε₂ of 26 that is too damped to count as a plasmon. The lowest zero that is sharp, or has little loss, is the plasmon at 13.87 eV.", "Up to 8 eV, the mean ε₂ of the transitions between bands has a local peak of 11 at 4.0 eV. It is already over 1 at 0.3 eV, the lowest energy that is looked at, so no onset is given. A clear window, in which it stays under 1 just above the plasmon, is looked for only where the plasmon lies under 5 eV.", "At 633 nm, by axis, ε is 3.8 + 26i across c and −11 + 31i along c. Depending on the polarisation, it reflects 56% across c and 68% along c, a contrast of 12 points.", "Between 0.5 and 5 eV, a small sphere of it in water absorbs with its most prominent peak at 3.52 eV, where its cross-section for each volume is 46 μm² per μm³ and ε is −1.6 + 5.1i for the polarisation that absorbs most. By 5 eV that cross-section has risen further, to 70. The sphere's plasmon needs ε₁ near −3.5 and a small ε₂.", "From 3.70 eV to 4.69 eV, ε₁ is negative for one polarisation and positive for another, and that is the widest of several such stretches. But to count as hyperbolic it has to be larger in size than ε₂ in both, and no such range is 0.05 eV wide. Within that stretch it comes nearest at 4.12 eV, where ε is −4.7 + 12i across c and 2.1 + 7.4i along c."]}, "run_times": {"this_property": ["r²SCAN single point with independent-particle optics (4 atoms, 768 k-points, 192-point k-mesh for the optics, 63 bands, k·p interpolation between the k-points): 45 s on 4 vCPUs (Intel Xeon)."]}}